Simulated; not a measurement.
{"property": "binding energies and charge levels of a defect pair", "host": "wurtzite GaN", "formula": "GaN", "space_group": "P6_3mc", "defect": "S on a site of N next to Si on a site of Ga", "symbol": "S_N–Si_Ga", "method": "The defects' values and the gaps are calculated by DFT, and not measured. The main ones are the hybrid HSE06's, with r²SCAN's beside them where those were obtained. The program is the DFT code, a plane-wave PAW code, at 420 eV, with one mean-value k-point in each supercell. In every functional the cell is held at r²SCAN's lattice, and the host's sites and the distances between them are r²SCAN's. At each charge r²SCAN relaxed many starts in the small cell (sites, bonds made or broken, spins and random moves), and the best of those in the main cell. HSE06 then relaxed the best few at the charges that might be stable, with further starts where a carrier might settle on one atom. Charged cells have Kumagai and Oba's correction (Phys. Rev. B 89, 195205), by our own code, with the static permittivity. Band edges are the perfect crystal's in the same functional, a hybrid's from a coarse mesh plus r²SCAN's change to a fine one, and they aren't shifted to the measured gap. As a check of the size, r²SCAN's lowest structures were relaxed again in the large cell. There is no spin–orbit coupling, dispersion term or vibrational energy. Each run's spin is collinear and fixed. Open shells with no net spin were tried only on dangling bonds in a covalent crystal, or where some moments had turned over by themselves. Holes on separate anions were mostly tried only with parallel spins, so their net spin is undecided.", "known_error": "Against 60 measured levels of pairs, most of them in Si and none a deep one in an oxide, this method's HSE06 missed by 0.09 eV on average and by at most 0.42, so close levels or spins may be in the wrong order, and 14 of the 60 came out metastable or at or beyond a band's edge. Against 18 measured binding energies HSE06 missed by 0.21 eV on average and by at most 0.74, nearly always binding too strongly. Other functionals' values weren't checked against measurements. Levels in wide-gap oxides and nitrides are probably less sure, since they move with the share of exact exchange. The large cell moved about 95% of r²SCAN's levels and bindings by 0.09 eV or less, though it tends to move a layered host's further. Searching 61 defects again, with three times the random moves, found a lower state in HSE06 for 5 of them, by 0.2 to 0.5 eV, and at 7 of 183 stable charges.", "definitions": "The two parts are nearest neighbours of their kinds of site, and an interstitial lies beside its partner or on an atom beside it. A binding energy is the separate parts' energy less the pair's, so it's positive where they attract. At a fixed charge the parts share it in the cheapest way that their counted states allow, which may leave a hole (h⁺) or an electron (e⁻) to the crystal. At a given Fermi level each has its own stable charge, and electrons come and go at that level. A neutral defect is the lowest of its neutral state and its charged ones with their carriers given to the crystal, at the band's edge or self-trapped. Each charge has the lowest sites, shape and spin that were found for it, so a level may join states on unlike sites. Levels are thermodynamic. Stable charges, structures and unlabelled values are HSE06's. A level at or just beyond an edge is of a localised state, and may lie inside the real gap, above all where HSE06's is too narrow. Another functional's values are for the same charges, from its own valence band, and may lie outside its own gap. They're left out where no such state was obtained in it, or its lowest isn't counted. A state isn't counted if a carrier has over 30% of its weight spread on the far half of the atoms, so shallow, hydrogen-like levels are missing, and such a donor or acceptor shows as charged across the gap. Nor is one in which the host breaks down at an extreme charge, by joining its anions with more holes than the parts bring or by further atoms leaving their sites, though most that have a milder charge's shape do count, as do most pairs with v_O at +2. Such states weren't searched in full. A state's energy is its cell's less the perfect cell's, with its electrons exchanged at the valence band's top and no reservoir for its atoms. Its nearest atoms are in Å from its middle. An atom's moment is the spin in its share of the cell, which can be a neighbour's dangling bond's. A small v is a vacancy.", "notes_with_values_in_HSE06_unless_they_name_another_method": [], "band_gap_eV": {"HSE06": 3.2, "r2SCAN": 2.35}, "binding_energies": {"at_fixed_charge": [{"reaction": "S_N(+1) + Si_Ga(+1) → S_N–Si_Ga(+2)", "binding_eV": {"HSE06": -0.76, "r2SCAN": -0.77, "r2SCAN_in_the_large_cell": -0.77}}], "by_fermi_level_in_HSE06": [{"fermi_level": "the valence band's top", "reaction": "S_N(+1) + Si_Ga(+1) → S_N–Si_Ga(+2)", "binding_eV": {"HSE06": -0.76}}, {"fermi_level": "mid-gap", "reaction": "S_N(+1) + Si_Ga(+1) → S_N–Si_Ga(+2)", "binding_eV": {"HSE06": -0.76}}, {"fermi_level": "the conduction band's bottom", "reaction": "S_N(+1) + Si_Ga(+1) → S_N–Si_Ga(+2)", "binding_eV": {"HSE06": -0.76}}], "between_neutral_defects_in_HSE06": {"binding_eV": {"HSE06": -0.76}, "with_their_carriers_in_the_crystal": ["S_N–Si_Ga(+2)", "S_N(+1)", "Si_Ga(+1)"]}, "further_apart_in_r2SCAN": {"charge": 2, "about": "Some pairings beyond nearest neighbours, on the nearest pair's kinds of site, each relaxed once at its spin, with no search. A negative energy means that it's bound more strongly.", "pairings": [{"sites_apart_Å": 3.23, "energy_above_the_nearest_pair_eV": {"r2SCAN": -0.16}}, {"sites_apart_Å": 3.73, "energy_above_the_nearest_pair_eV": {"r2SCAN": -0.34}}, {"sites_apart_Å": 3.74, "energy_above_the_nearest_pair_eV": {"r2SCAN": -0.37}}, {"sites_apart_Å": 3.74, "energy_above_the_nearest_pair_eV": {"r2SCAN": -0.36}}, {"sites_apart_Å": 4.54, "energy_above_the_nearest_pair_eV": {"r2SCAN": -0.48}}]}}, "stable_charges_in_HSE06": [2], "charge_transition_levels": [], "parts_alone": {"S_N": {"stable_charges_in_HSE06": [1], "charge_transition_levels": []}, "Si_Ga": {"stable_charges_in_HSE06": [1], "charge_transition_levels": []}}, "states": [{"method": "HSE06", "charge": 2, "stable_for_fermi_levels_eV": [0.0, 3.2], "net_spin_μB": 0, "structure": "One S lies on a 4-fold site of N, with 1 Si at 2.17 Å and 3 Ga at 2.29 Å. One Si lies 0.31 Å from a 4-fold site of Ga, with 3 N at 1.74 Å and 1 S at 2.17 Å. Those two atoms are 2.17 Å apart.", "energy_eV": {"HSE06": 2624.739}, "of_which_Kumagai_Oba_correction_eV": 0.737, "nearest_atoms": ["S 0.00 0.00 1.08", "Si 0.00 0.00 -1.08", "N 1.48 0.85 -1.44", "N 0.00 -1.71 -1.44", "N -1.48 0.85 -1.44", "Ga -1.84 1.06 1.92", "Ga 1.84 1.06 1.92", "Ga 0.00 -2.13 1.92"]}, {"method": "HSE06", "charge": 0, "stable_for_fermi_levels_eV": null, "net_spin_μB": 0, "structure": "One Si lies 0.77 Å from a 4-fold site of Ga, with 3 N at 1.81 to 1.82 Å, 2 Ga at 2.50 to 2.51 Å and 1 S at 2.52 Å. One S lies on a 4-fold site of N, with 3 Ga at 2.25 to 2.27 Å and 1 Si at 2.52 Å. Those two atoms are 2.52 Å apart.", "energy_eV": {"HSE06": 2631.918}, "of_which_Kumagai_Oba_correction_eV": 0}], "search": {"charges_tried": [0, 1, 2, 3, 4], "r2SCAN_relaxations_in_the_small_cell": 235, "r2SCAN_relaxations_in_the_main_cell": 10, "HSE06_relaxations": 3}, "host_crystal": {"lattice": "relaxed in r²SCAN", "primitive_cell_Å": ["3.1830 0.0000 0.0000", "-1.5915 2.7566 0.0000", "0.0000 0.0000 5.1833"], "atoms_Å": ["Ga 0.0000 1.8377 0.0001", "Ga 1.5915 0.9189 2.5917", "N 0.0000 1.8377 1.9530", "N 1.5915 0.9189 4.5447"], "static_permittivity_in_r2SCAN_xx_yy_zz": [9.6, 9.6, 10.6], "supercells": {"small": {"atoms": 72, "nearest_image_Å": 9.9}, "main": {"atoms": 156, "nearest_image_Å": 12.6, "matrix": [[3, -1, 1], [-2, -3, 2], [1, -2, -2]], "k_point": [0.23, 0.27, 0.25]}, "large": {"atoms": 312, "nearest_image_Å": 16.4}}}, "run_times": ["search of many r²SCAN relaxations, four at a time, in the small cell, 9 runs (72 atoms): 372 to 1,105 s each on 16 vCPUs (AMD EPYC).", "r²SCAN relaxation, in the main cell, 17 runs: 49 to 201 s each on 8 vCPUs (AMD EPYC).", "HSE06 band edges, in the primitive cell (4 atoms): 11 s on 32 vCPUs (AMD EPYC).", "r²SCAN band edges, in the primitive cell, 2 runs (4 atoms): 6 to 9 s each on 32 vCPUs (AMD EPYC).", "HSE06 relaxation, in the main cell, 4 runs: 6 to 7 s each on one H100.", "r²SCAN relaxation, in the large cell: 58 s on 32 vCPUs (AMD EPYC).", "r²SCAN relaxation, in the large cell: 6 s on one H100."]}